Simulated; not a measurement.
{"formula": "ScMn4Al8", "space_group": "I4/mmm", "property": "surface energy and work function", "of": {"face": "(1 0 0)", "terminations": ["Al, with Al at 0.50 Å and 4 Mn at 0.77 Å beneath it as cut", "ScAl4, with Al at 1.42 Å beneath it as cut"]}, "method": {"name": "r²SCAN on a slab", "program": "dft", "known_error": "In our r²SCAN tests on four faces of Fe and Ni, work functions were 0.25 to 1.0 eV too low, and Fe's mean surface energy matched measurement; other magnets' are untested."}, "notes": ["The slab was started in the crystal's magnetic order, and no other was tried at the face.", "The surface stress is rough: in our test on one face of a metal, it went from 0.8 to 1.9 N/m with the mesh and the thickness.", "The moments are sizes, for each element's outermost atoms, however deep those lie. Each is within a sphere whose radius is about 0.4 of its atom's shortest bond, so a change in that bond at the face changes the value by that alone.", "The cut breaks 24.8 Al–Al (2.72 to 3.23 Å), 18.0 Mn–Al (2.55 to 2.65 Å), 9.0 Sc–Mn (3.35 Å) and 6.8 Sc–Al (2.97 to 3.17 Å) bonds per nm², for the two new faces together.", "The slab's two sides differ, so its energy and stress are their means, and any pair of numbers is in the order of the terminations.", "The slab is bare and stoichiometric. A learned potential (PET-OMat) chose its cut and starting positions, from which r²SCAN relaxed it, with its middle held. A reconstruction may have been missed, and no other thickness was tried.", "The remaining notes are on the crystal's structure and ground state.", "r²SCAN can give a metal moments that are too large, or that the real one lacks, and can choose the wrong order."], "caution": "The crystal's structure or ground state is in some doubt; see the notes after the results.", "values": {"mean_surface_energy_J_per_m2": 1.59, "work_function_eV": [4.48, 4.39], "mean_tensile_surface_stress_averaged_over_directions_N_per_m": 0.3, "outer_atoms_move_out_from_slab_middle_A": [{"Al": -0.1}, {"Sc": -0.25, "Al": 0.06}], "moment_within_spheres_of_topmost_atoms_μB": [{"Mn": 3.23}, {"Mn": 2.79}], "their_moment_within_spheres_in_the_crystal_μB": [{"Mn": 2.6}, {"Mn": 2.6}]}, "structure": {"cell": {"a": 8.785, "c": 5.046}, "sites": [["Sc", "2a", 0, 0, 0], ["Mn", "8f", 0.25, 0.25, 0.25], ["Al", "8i", 0.338, 0, 0], ["Al", "8j", 0.2814, 0.5, 0]], "relaxed_in": "r²SCAN", "starting_structure": "a measured one from the Crystallography Open Database", "slab": {"atoms": 52, "thickness_A": 17.6, "surface_cell": {"a": 5.05, "b": 8.79, "gamma": 90.0}}}, "ground_state": {"method": "r²SCAN", "program": "dft", "energy_above_hull_meV_per_atom": 17, "magnetic_order": "antiferromagnetic"}, "notes_on_the_results": {"notes": ["The remaining notes are on the crystal's structure and ground state.", "Against the structure on which the magnetic orders were first compared, the lowest one's relaxation strains the crystal by up to 2.7% and shifts atoms by up to 0.04 Å."]}, "run_times": {"this_property": ["The learned potential PET-OMat, first guess at the structure, which DFT may not use (26 atoms): 14 s on 4 vCPUs (Intel Xeon).", "The learned potential PET-OMat, screening and relaxations of candidate slabs, 4 runs: from 58 s (at most 96 atoms, 1 face) to 3.9 min (at most 191 atoms, 6 faces) on 16 vCPUs (AMD EPYC), summing to 7.6 min.", "r²SCAN relaxation in a fixed cell, 5 runs (spin-polarised, cell with vacuum, 5 steps): from 2.7 min (52 atoms, 24 k-points) to 9.2 min (78 atoms, 20 k-points) on 16 vCPUs, summing to 21 min.", "r²SCAN single point, 3 runs (spin-polarised): from 6 s (26 atoms, 630 k-points) to 10 s (78 atoms, 42 k-points, cell with vacuum) on one H100 GPU, summing to 25 s.", "r²SCAN single point (26 atoms, 616 k-points, spin-polarised): 6.1 min on 4 vCPUs (Intel Xeon 6975P-C).", "r²SCAN single point, 4 runs (spin-polarised): from 59 s (52 atoms, 55 k-points, cell with vacuum) to 5.3 min (78 atoms, 42 k-points, cell with vacuum) on 16 vCPUs (AMD EPYC), summing to 8.4 min.", "Together these used 10 vCPU-hours and 25 s of an H100.", "These runs were for 5 cuts of its faces together."]}}